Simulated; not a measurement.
{"formula": "ZrTiS6", "space_group": "Pm", "property": "electric field gradients and quadrupole couplings", "method": {"name": "r²SCAN+rVV10", "program": "dft", "known_error": "In our tests on 74 crystals, 83 quadrupole couplings of various elements lay typically 10% from the measured ones, and within 25% four times in five, though small ones can be far off."}, "notes": ["The gradients are for atoms at rest. Vzz is the tensor's principal value of largest size. A coupling is the size of eQVzz/h, for the isotope's tabulated quadrupole moment Q (Stone, IAEA, INDC(NDS)-0833, 2021). A site's number counts its element's sites in the structure's order."], "caution": "Some of these results are doubtful; see the notes after them.", "structure": {"cell": {"a": 5.079, "b": 3.523, "c": 8.921, "beta": 97.37}, "sites": [["Zr", "1a", 0, 0, 0], ["Ti", "1b", 0.4313, 0.5, 0.6927], ["S", "1a", 0.1923, 0, 0.528], ["S", "1a", 0.476, 0, 0.8923], ["S", "1a", 0.5917, 0, 0.5251], ["S", "1b", 0.248, 0.5, 0.1791], ["S", "1b", 0.8409, 0.5, 0.1833], ["S", "1b", 0.9517, 0.5, 0.7878]], "relaxed_in": "r²SCAN+rVV10", "starting_structure": "a calculated one from the Materials Project"}, "values": {"sites": {"Zr": {"Vzz_1e21_V_per_m2": 0.81, "asymmetry": 0.47, "isotope": "91Zr", "quadrupole_coupling_size_MHz": 3.45, "highest_NQR_line_MHz": 0.994}, "Ti": {"Vzz_1e21_V_per_m2": 0.8, "asymmetry": 0.71, "Vzz_axis": "at 45° to its shortest bond (to S)", "isotope": "49Ti", "quadrupole_coupling_size_MHz": 4.78, "highest_NQR_line_MHz": 0.97}, "S1": {"Vzz_1e21_V_per_m2": 19.6, "asymmetry": 0.22, "isotope": "33S", "quadrupole_coupling_size_MHz": 32.9, "highest_NQR_line_MHz": 16.6}, "S2": {"Vzz_1e21_V_per_m2": -0.97, "asymmetry": 0.25, "isotope": "33S", "quadrupole_coupling_size_MHz": 1.62, "highest_NQR_line_MHz": 0.819}, "S3": {"Vzz_1e21_V_per_m2": 19.7, "asymmetry": 0.21, "isotope": "33S", "quadrupole_coupling_size_MHz": 33.0, "highest_NQR_line_MHz": 16.6}, "S4": {"Vzz_1e21_V_per_m2": 22.8, "asymmetry": 0.04, "isotope": "33S", "quadrupole_coupling_size_MHz": 38.2, "highest_NQR_line_MHz": 19.1}, "S5": {"Vzz_1e21_V_per_m2": 22.9, "asymmetry": 0.03, "isotope": "33S", "quadrupole_coupling_size_MHz": 38.5, "highest_NQR_line_MHz": 19.2}, "S6": {"Vzz_1e21_V_per_m2": 3.89, "asymmetry": 0.88, "isotope": "33S", "quadrupole_coupling_size_MHz": 6.53, "highest_NQR_line_MHz": 3.66}}}, "ground_state": {"method": "r²SCAN+rVV10", "program": "dft", "energy_above_hull_meV_per_atom": 17, "magnetic_order": "none"}, "notes_on_the_results": {"notes": ["Where the asymmetry is near 1, Vzz's sign and axis say little.", "The remaining notes are on the crystal's structure and ground state.", "At its size, the gap in r²SCAN+rVV10 is typically 20 to 40% too narrow, by our tests, and can be under half the real one."]}, "run_times": {"this_property": ["r²SCAN+rVV10 single point with electric field gradients (8 atoms, 252 k-points): 23 s on 4 vCPUs (AMD EPYC)."]}}